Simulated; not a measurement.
{"formula": "ZrCu2Ge2", "space_group": "I4/mmm", "property": "plasma frequency and Fermi velocity", "method": {"name": "r²SCAN", "program": "The DFT code and BoltzTraP2 26.3.1", "known_error": "In our tests on 28 metals, its plasma frequencies missed the measured ones by 13% in the median and were mostly too high, most of all in the magnets Fe and FeSn, at 1.7 and 2.6 times the measured."}, "notes": ["BoltzTraP2 interpolated the bands from 1635 irreducible k-points. The sums over the Fermi surface are at 300 K, without spin–orbit coupling. The plasma frequency is Drude's, unscreened. All electrons are taken to have one mean free path λ, which isn't calculated. Correlations that make electrons heavier are left out."], "values": {"plasma_frequency_eV": 4.22, "rms_fermi_velocity_1e5_m_per_s": 5.73, "resistivity_times_mean_free_path_1e-16_ohm_m2": 17.1, "lowest_plasma_frequency_eV": 4.03, "highest_plasma_frequency_eV": 4.57, "resistivity_times_mean_free_path_along_best_axis_1e-16_ohm_m2": 13.8, "resistivity_times_mean_free_path_along_worst_axis_1e-16_ohm_m2": 19.3}, "structure": {"cell": {"a": 3.812, "c": 10.6}, "sites": [["Zr", "2a", 0, 0, 0], ["Cu", "4d", 0, 0.5, 0.25], ["Ge", "4e", 0, 0, 0.3868]], "relaxed_in": "r²SCAN", "starting_structure": "a calculated one from the Alexandria database"}, "ground_state": {"method": "r²SCAN", "program": "dft", "energy_above_hull_meV_per_atom": 86, "magnetic_order": "none"}, "notes_on_the_results": {"notes": ["The plasma frequency is 4.03 eV in the ab plane and 4.57 along c, with a root mean square of 4.22. On their own k-mesh, these sums have 0.32 states per eV and atom at the Fermi level.", "The resistivity times λ is 19.3 × 10⁻¹⁶ Ω m² in the ab plane and 13.8 along c, with a harmonic mean of 17.1."]}, "run_times": {"this_property": ["r²SCAN single point with band energies, 6 runs (5 atoms, 576 k-points): from 8 s (bands at 89 k-points) to 28 s (bands at 320 k-points) on 4 vCPUs, summing to 2.0 min.", "r²SCAN single point with band energies (5 atoms, 576 k-points, bands at 1,635 k-points): 8 s on 16 vCPUs (AMD EPYC).", "BoltzTraP2, band interpolation and Boltzmann transport, 4 runs (5 atoms): from 8 s (3 bands, 89 irreducible k-points) to 22 s (4 bands, 1,635 irreducible k-points) on 4 vCPUs (Intel Xeon), summing to 53 s.", "Together these used 14 vCPU-minutes."]}}